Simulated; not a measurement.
{"formula": "Sr3TaN3", "space_group": "P6_3/m", "property": "elastic stiffness", "method": {"name": "r²SCAN, from the stresses under strains of about 1% with the atoms relaxed, at 0 K", "program": "dft", "known_error": "In our tests of r²SCAN on semiconductors and insulators without moments, the bulk modulus was typically 6% from the measured one (167 crystals), and the shear modulus 4%, mostly too high (57)."}, "notes": ["The constants are the independent ones, in Voigt's notation, with x along a and y in the plane of a and b.", "The first three moduli are a polycrystal's, as Hill's means of Reuss's and Voigt's bounds, and they give the sound speeds and the Debye temperature. The hydrostatic bulk modulus is a single crystal's, in the limit of zero pressure. The minimum conductivity is Cahill's estimate of what vibrations alone would carry in the same solid fully disordered, at high temperature, and isn't the crystal's.", "An elastically stable crystal can still have unstable vibrations.", "The values leave out spin–orbit coupling.", "The remaining notes are on the crystal's structure and ground state.", "The gap in r²SCAN is typically 20 to 30% too narrow, by our tests."], "caution": "Some of these results are doubtful; see the notes after them.", "structure": {"cell": {"a": 7.901, "c": 5.482}, "sites": [["Sr", "6h", 0.357, 0.1147, 0.25], ["Ta", "2c", "1/3", "2/3", 0.25], ["N", "6h", 0.1328, 0.74, 0.25]], "relaxed_in": "r²SCAN", "starting_structure": "a calculated one from the Alexandria database"}, "values": {"bulk_modulus_GPa": 63.3, "shear_modulus_GPa": 21.4, "young_modulus_GPa": 57.8, "poisson_ratio": 0.35, "elastically_stable": true, "elastic_constants_GPa": {"C11": 82.1, "C12": 66.2, "C13": 38.1, "C33": 121, "C44": 41.0}, "density_g_per_cm3": 5.44, "hydrostatic_bulk_modulus_GPa": 63.2, "bulk_modulus_bounds_GPa": [63.2, 63.3], "shear_modulus_bounds_GPa": [15.3, 27.5], "universal_anisotropy_index": 4.0, "bulk_over_shear_modulus": 2.95, "young_moduli_along_x_y_z_GPa": [28.2, 28.2, 102], "linear_compressibilities_along_x_y_z_per_TPa": [5.51, 5.51, 4.79], "longitudinal_sound_speed_km_per_s": 4.11, "transverse_sound_speed_km_per_s": 1.98, "mean_sound_speed_km_per_s": 2.23, "debye_temperature_K": 240, "minimum_lattice_thermal_conductivity_W_per_m_K": 0.59}, "ground_state": {"method": "r²SCAN", "program": "dft", "energy_above_hull_meV_per_atom": 92, "magnetic_order": "none"}, "notes_on_the_results": {"notes": ["The crystal is so anisotropic that its polycrystal's shear modulus, and what follows from that, is only a rough guide."]}, "run_times": {"this_property": ["r²SCAN relaxation in a fixed cell for the elastic constants, 5 runs (14 atoms, 96 k-points): from 6 s (1 step) to 28 s (5 steps) on 16 vCPUs (Intel Xeon), summing to 84 s."]}}